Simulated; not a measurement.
{"formula": "Ba2Sr3As3", "space_group": "P6_3/mcm", "property": "magnetic ground state among collinear orders", "method": {"name": "r²SCAN+rVV10", "program": "dft", "known_error": "On metals with no moment on V to Ni or in an f shell in our tests, it told rightly whether a magnet has a net moment or is an antiferromagnet in 4 of 7, gave moments to 7 of 18 that have no magnetic order, and made weak magnets' moments several times too large. Its competing phases and elements may have used any of our builds. Put on one zero, their energies agreed within 0.13 meV per atom in nine of ten, but about one magnetic run in fifty ended in another state."}, "notes": ["The moments are spins alone, and a site's is that within a sphere whose radius is about 0.4 of its atom's shortest bond.", "The polarisation is averaged over about 0.1 eV."], "caution": "Some of these results are doubtful; see the notes after them.", "values": {"magnetic_order": "ferromagnetic", "kind_of_order_is_decided_in_this_method": false, "net_moment_μB_per_formula_unit": 0.93, "magnetisation_T": 0.04, "site_moments_μB": {"Sr": 0.05}, "spin_polarisation_at_fermi_level_percent": 19, "list_of_orders": [{"order": "parallel spins", "energy_meV_per_magnetic_atom": 0}, {"order": "no moments", "energy_meV_per_magnetic_atom": 17.4}]}, "structure": {"cell": {"a": 9.171, "c": 7.478}, "sites": [["Ba", "4d", "1/3", "2/3", 0], ["Sr", "6g", 0.2552, 0, 0.25], ["As", "6g", 0.6139, 0, 0.25]], "relaxed_in": "r²SCAN+rVV10", "starting_structure": "a calculated one from the Alexandria database"}, "ground_state": {"method": "r²SCAN+rVV10", "program": "dft", "energy_above_hull_meV_per_atom": 20}, "notes_on_the_results": {"notes": ["By their coarse meshes of k-points, the list's energies can be several meV off.", "The magnetic order is undecided, since a rougher run with opposed spins, which are slight within the atomic spheres, ended near or below parallel spins and wasn't followed up. The values are for the lowest of the other states. DFT often gives a metal weak moments that the real one lacks, so this one's may not be real.", "No state is clearly lower than this one, of those found from seven collinear starts. The list's distances and energies, per Sr or As atom, are from rougher runs with fewer k-points, on the structure relaxed from parallel spins. With the two compared states relaxed and with the full k-points, the best other state lies 16.8 meV per Sr or As atom higher. Most of the moment lies outside the spheres of the atoms that count as magnetic, so these energies aren't couplings between those atoms' spins. One rougher run, whose opposed spins are slight within the atomic spheres, ended 0.7 meV per Sr or As atom below parallel spins, and isn't counted among the other states. So parallel spins may lead by less or not at all.", "It isn't a half-metal: the majority spin has a gap of 0.16 eV, but the Fermi level lies 0.09 eV below it."]}}